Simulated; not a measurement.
{"series": "On α-AlF₃(01-12) at its sixfold site, Al(CH₃)₂L hands one L to one Al atom, and leaves with one of the surface's halogen atoms", "what_changes": "the ligand L", "about": "These values are gathered from the members' own records, and the series may have further members that aren't given here. A pair of members is compared in the methods that have both. The methods disagree on it if two put it in opposite orders, each by more than any stated margin, and it's otherwise too close to tell if one is within that margin. Signs are counted likewise. A percentage is null where the mean size is within the margin. Agreement between methods doesn't show that they're right.", "quantities": [{"quantity": "the barrier from the lowest earlier minimum on the surface to the saddle, in eV"}, {"quantity": "the largest rise on the whole way from the reactants to the products, any desorption included, in eV", "methods_and_checks": ["A model of a step in thermal atomic layer etching. Materials and reagents are varied systematically, so this pair needn't be a known or workable etch. A star marks what is bound to the surface. Each gas is the one written molecule, though some would condense or form dimers, as those of Al and Ga do strongly. Plane-wave PAW DFT on slabs in the DFT code, with no zero-point terms. A learned potential proposed the structures, r²SCAN+rVV10 converged them, and any other method is a single point on those. This sort missed our check against the temperatures at which chlorosilanes begin to exchange Cl for F on fluoride powders, which tests only an order. Over 14 cases, the path's highest point over the free reagent in r²SCAN+rVV10 put 16 of 22 like pairs (73%) in the measured order, where the mark was 75% and chance gives 50%. No other reagent or sort of surface was tested. Si(CH₃)₄, which doesn't react, lay above SiCl₄ on 5 of the 5 fluorides that have both values, where the mark was 5 of 6. No single step's measured barrier was found. RPBE has no dispersion term, so can put a state that dispersion binds, as it does a large adsorbed molecule, far too high. The methods' agreement is therefore also counted without it. A search with twice the effort and another seed led DFT to a highest saddle or a product over 0.1 eV lower in 8 of 28 repeated cases (by up to 1.19 eV), and to another sort of outcome in 3. On bare oxides alone, it found a lower one in 4 of 7. "], "members": [{"member": "CH₃", "note": "F* + Al(CH₃)₃ → CH₃* + AlF(CH₃)₂. Al goes to a terminal F of the same Al atom. The Al–F bond is already made at the path's start, and its forming may have a barrier. The barrier counts from a state in which one of the gas's ligands is also bonded to another metal atom than the reacting one, and so includes its release from there. In r²SCAN+rVV10 this path's own products lie 0.2 eV above the saddle. In r²SCAN+rVV10 it is the leaving molecule's desorption (with any later settling of the surface), after the exchange, from the most strongly bound state that a separate search found, into which no path was calculated. Along the path alone it's 2.04 eV. Its own record lists a doubt.", "r²SCAN+rVV10": 2.88, "HSE06-D3(BJ)": 2.71, "rev-vdW-DF2": 2.47, "RPBE": 1.53, "ωB97M-V": 2.78}, {"member": "Cl", "note": "F* + AlCl(CH₃)₂ → Cl* + AlF(CH₃)₂. Al goes to a terminal F of the same Al atom. The Al–F bond is already made at the path's start, and its forming may have a barrier. In r²SCAN+rVV10 this path's own products lie 1.1 eV above the saddle. In r²SCAN+rVV10 another proposed path, which wasn't followed, has a saddle 0.2 eV lower. Its own record lists a doubt.", "r²SCAN+rVV10": 2.87, "HSE06-D3(BJ)": 2.71, "rev-vdW-DF2": 2.47, "RPBE": 1.54, "ωB97M-V": 2.79}, {"member": "H", "note": "F* + AlH(CH₃)₂ → H* + AlF(CH₃)₂. Al goes to a terminal F of the same Al atom. The Al–F bond is already made at the path's start, and its forming may have a barrier. In r²SCAN+rVV10 this path's own products lie 0.8 eV above the saddle. In r²SCAN+rVV10 another proposed path, which wasn't followed, has a saddle 1.0 eV lower. Its own record lists a doubt.", "r²SCAN+rVV10": 2.89, "HSE06-D3(BJ)": 2.74, "rev-vdW-DF2": 2.5, "RPBE": 1.64, "ωB97M-V": 2.81}], "agreement": {"margin": 0.03, "all methods but RPBE": {"on_each_member's_sign": {"agree": 3, "disagree": 0}, "on_each_pair's_order": {"agree": 0, "disagree": 0, "too_close_to_tell": 3}}, "all methods": {"on_each_member's_sign": {"agree": 3, "disagree": 0}, "on_each_pair's_order": {"agree": 0, "disagree": 0, "too_close_to_tell": 3}}, "HSE06-D3(BJ) against r²SCAN+rVV10": {"on_each_member's_sign": {"agree": 3, "disagree": 0}, "on_each_pair's_order": {"agree": 0, "disagree": 0, "too_close_to_tell": 3}, "mean_difference": -0.16, "mean_absolute_difference_as_percent_of_the_mean_size": 5.6, "mean_absolute_difference_in_changes_between_members_as_percent_of_their_mean_size": null}, "rev-vdW-DF2 against r²SCAN+rVV10": {"on_each_member's_sign": {"agree": 3, "disagree": 0}, "on_each_pair's_order": {"agree": 0, "disagree": 0, "too_close_to_tell": 3}, "mean_difference": -0.4, "mean_absolute_difference_as_percent_of_the_mean_size": 13.9, "mean_absolute_difference_in_changes_between_members_as_percent_of_their_mean_size": null}, "ωB97M-V against r²SCAN+rVV10": {"on_each_member's_sign": {"agree": 3, "disagree": 0}, "on_each_pair's_order": {"agree": 0, "disagree": 0, "too_close_to_tell": 3}, "mean_difference": -0.0867, "mean_absolute_difference_as_percent_of_the_mean_size": 3.0, "mean_absolute_difference_in_changes_between_members_as_percent_of_their_mean_size": null}, "RPBE against r²SCAN+rVV10": {"on_each_member's_sign": {"agree": 3, "disagree": 0}, "on_each_pair's_order": {"agree": 0, "disagree": 0, "too_close_to_tell": 3}, "mean_difference": -1.31, "mean_absolute_difference_as_percent_of_the_mean_size": 45.5, "mean_absolute_difference_in_changes_between_members_as_percent_of_their_mean_size": null}}}, {"quantity": "the saddle's energy from the gas, in eV"}, {"quantity": "the adsorption energy, in eV", "methods_and_checks": ["A model of a step in thermal atomic layer etching. Materials and reagents are varied systematically, so this pair needn't be a known or workable etch. A star marks what is bound to the surface. Each gas is the one written molecule, though some would condense or form dimers, as those of Al and Ga do strongly. Plane-wave PAW DFT on slabs in the DFT code, with no zero-point terms. A learned potential proposed the structures, r²SCAN+rVV10 converged them, and any other method is a single point on those. This sort missed our check against the temperatures at which chlorosilanes begin to exchange Cl for F on fluoride powders, which tests only an order. Over 14 cases, the path's highest point over the free reagent in r²SCAN+rVV10 put 16 of 22 like pairs (73%) in the measured order, where the mark was 75% and chance gives 50%. No other reagent or sort of surface was tested. Si(CH₃)₄, which doesn't react, lay above SiCl₄ on 5 of the 5 fluorides that have both values, where the mark was 5 of 6. No single step's measured barrier was found. RPBE has no dispersion term, so can put a state that dispersion binds, as it does a large adsorbed molecule, far too high. The methods' agreement is therefore also counted without it. A search with twice the effort and another seed led DFT to a highest saddle or a product over 0.1 eV lower in 8 of 28 repeated cases (by up to 1.19 eV), and to another sort of outcome in 3. On bare oxides alone, it found a lower one in 4 of 7. "], "members": [{"member": "CH₃", "note": "F* + Al(CH₃)₃ → CH₃* + AlF(CH₃)₂. The gas is bound as an adduct, by its Al to the surface's F. Its own record lists a doubt.", "r²SCAN+rVV10": -1.93, "HSE06-D3(BJ)": -1.82, "rev-vdW-DF2": -1.62, "RPBE": -0.61, "ωB97M-V": -1.86}, {"member": "Cl", "note": "F* + AlCl(CH₃)₂ → Cl* + AlF(CH₃)₂. The gas is bound as an adduct, by its Al to the surface's F. Its own record lists a doubt.", "r²SCAN+rVV10": -2.34, "HSE06-D3(BJ)": -2.25, "rev-vdW-DF2": -2.04, "RPBE": -1.13, "ωB97M-V": -2.29}, {"member": "H", "note": "F* + AlH(CH₃)₂ → H* + AlF(CH₃)₂. The gas is bound as an adduct, by its Al to the surface's F. Its own record lists a doubt.", "r²SCAN+rVV10": -2.55, "HSE06-D3(BJ)": -2.47, "rev-vdW-DF2": -2.28, "RPBE": -1.51, "ωB97M-V": -2.45}], "agreement": {"margin": 0.03, "all methods but RPBE": {"on_each_member's_sign": {"agree": 3, "disagree": 0}, "on_each_pair's_order": {"agree": 3, "disagree": 0}}, "all methods": {"on_each_member's_sign": {"agree": 3, "disagree": 0}, "on_each_pair's_order": {"agree": 3, "disagree": 0}}, "HSE06-D3(BJ) against r²SCAN+rVV10": {"on_each_member's_sign": {"agree": 3, "disagree": 0}, "on_each_pair's_order": {"agree": 3, "disagree": 0}, "mean_difference": 0.0933, "mean_absolute_difference_as_percent_of_the_mean_size": 4.1, "mean_absolute_difference_in_changes_between_members_as_percent_of_their_mean_size": 4.8}, "rev-vdW-DF2 against r²SCAN+rVV10": {"on_each_member's_sign": {"agree": 3, "disagree": 0}, "on_each_pair's_order": {"agree": 3, "disagree": 0}, "mean_difference": 0.293, "mean_absolute_difference_as_percent_of_the_mean_size": 12.9, "mean_absolute_difference_in_changes_between_members_as_percent_of_their_mean_size": 6.5}, "ωB97M-V against r²SCAN+rVV10": {"on_each_member's_sign": {"agree": 3, "disagree": 0}, "on_each_pair's_order": {"agree": 3, "disagree": 0}, "mean_difference": 0.0733, "mean_absolute_difference_as_percent_of_the_mean_size": 3.2, "mean_absolute_difference_in_changes_between_members_as_percent_of_their_mean_size": 8.1}, "RPBE against r²SCAN+rVV10": {"on_each_member's_sign": {"agree": 3, "disagree": 0}, "on_each_pair's_order": {"agree": 3, "disagree": 0}, "mean_difference": 1.19, "mean_absolute_difference_as_percent_of_the_mean_size": 52.3, "mean_absolute_difference_in_changes_between_members_as_percent_of_their_mean_size": 45.2}}}, {"quantity": "the reaction energy, in eV", "methods_and_checks": ["A model of a step in thermal atomic layer etching. Materials and reagents are varied systematically, so this pair needn't be a known or workable etch. A star marks what is bound to the surface. Each gas is the one written molecule, though some would condense or form dimers, as those of Al and Ga do strongly. Plane-wave PAW DFT on slabs in the DFT code, with no zero-point terms. A learned potential proposed the structures, r²SCAN+rVV10 converged them, and any other method is a single point on those. This sort missed our check against the temperatures at which chlorosilanes begin to exchange Cl for F on fluoride powders, which tests only an order. Over 14 cases, the path's highest point over the free reagent in r²SCAN+rVV10 put 16 of 22 like pairs (73%) in the measured order, where the mark was 75% and chance gives 50%. No other reagent or sort of surface was tested. Si(CH₃)₄, which doesn't react, lay above SiCl₄ on 5 of the 5 fluorides that have both values, where the mark was 5 of 6. No single step's measured barrier was found. RPBE has no dispersion term, so can put a state that dispersion binds, as it does a large adsorbed molecule, far too high. The methods' agreement is therefore also counted without it. A search with twice the effort and another seed led DFT to a highest saddle or a product over 0.1 eV lower in 8 of 28 repeated cases (by up to 1.19 eV), and to another sort of outcome in 3. On bare oxides alone, it found a lower one in 4 of 7. "], "members": [{"member": "CH₃", "note": "F* + Al(CH₃)₃ → CH₃* + AlF(CH₃)₂. Its own record lists a doubt.", "r²SCAN+rVV10": -0.01, "HSE06-D3(BJ)": -0.04, "rev-vdW-DF2": -0.09, "RPBE": 0.0, "ωB97M-V": -0.06}, {"member": "Cl", "note": "F* + AlCl(CH₃)₂ → Cl* + AlF(CH₃)₂. Its own record lists a doubt.", "r²SCAN+rVV10": 0.13, "HSE06-D3(BJ)": 0.1, "rev-vdW-DF2": 0.1, "RPBE": 0.21, "ωB97M-V": 0.1}, {"member": "H", "note": "F* + AlH(CH₃)₂ → H* + AlF(CH₃)₂. Its own record lists a doubt.", "r²SCAN+rVV10": 0.02, "HSE06-D3(BJ)": -0.02, "rev-vdW-DF2": -0.08, "RPBE": -0.11, "ωB97M-V": -0.01}], "agreement": {"margin": 0.03, "all methods but RPBE": {"on_each_member's_sign": {"agree": 1, "disagree": 0, "too_close_to_tell": 2}, "on_each_pair's_order": {"agree": 2, "disagree": 0, "too_close_to_tell": 1}}, "all methods": {"on_each_member's_sign": {"agree": 1, "disagree": 0, "too_close_to_tell": 2}, "on_each_pair's_order": {"agree": 2, "disagree": 1}}, "HSE06-D3(BJ) against r²SCAN+rVV10": {"on_each_member's_sign": {"agree": 1, "disagree": 0, "too_close_to_tell": 2}, "on_each_pair's_order": {"agree": 2, "disagree": 0, "too_close_to_tell": 1}, "mean_difference": -0.0333, "mean_absolute_difference_as_percent_of_the_mean_size": 62.5, "mean_absolute_difference_in_changes_between_members_as_percent_of_their_mean_size": 7.1}, "rev-vdW-DF2 against r²SCAN+rVV10": {"on_each_member's_sign": {"agree": 1, "disagree": 0, "too_close_to_tell": 2}, "on_each_pair's_order": {"agree": 2, "disagree": 0, "too_close_to_tell": 1}, "mean_difference": -0.07, "mean_absolute_difference_as_percent_of_the_mean_size": 131.2, "mean_absolute_difference_in_changes_between_members_as_percent_of_their_mean_size": 50.0}, "ωB97M-V against r²SCAN+rVV10": {"on_each_member's_sign": {"agree": 1, "disagree": 0, "too_close_to_tell": 2}, "on_each_pair's_order": {"agree": 2, "disagree": 0, "too_close_to_tell": 1}, "mean_difference": -0.0367, "mean_absolute_difference_as_percent_of_the_mean_size": 68.7, "mean_absolute_difference_in_changes_between_members_as_percent_of_their_mean_size": 14.3}, "RPBE against r²SCAN+rVV10": {"on_each_member's_sign": {"agree": 1, "disagree": 0, "too_close_to_tell": 2}, "on_each_pair's_order": {"agree": 2, "disagree": 0, "too_close_to_tell": 1}, "mean_difference": -0.0133, "mean_absolute_difference_as_percent_of_the_mean_size": 137.5, "mean_absolute_difference_in_changes_between_members_as_percent_of_their_mean_size": 150.0}}}]}